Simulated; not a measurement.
{"formula": "CuCl", "space_group": "F-43m", "property": "relaxed structure and ground state", "method": {"name": "optB88-vdW", "program": "VASP 6.6.1", "in_general": "The crystal is relaxed with density functional theory in VASP, a plane-wave PAW code, using optB88-vdW, a nonlocal van der Waals functional, with spin. DFT starts from a learned potential's guess (PET-MAD or PET-OMat) where that lies near the starting structure, and from the starting structure too where the guess goes far. A few collinear magnetic orders are tried wherever a moment survives, and the relaxation keeps the starting symmetry unless such an order lowers it. All this is at 0 K, for perfectly ordered crystals, without zero-point energy, spin–orbit coupling or a Hubbard U. VASP gives the energies, forces and stresses, and our own optimiser moves the atoms and the cell, with the stress corrected for the finite cutoff."}, "values": {"volume_Å3_per_atom": 19.77, "density_g_per_cm3": 4.16, "formation_energy_eV_per_atom": -0.571, "band_gap_eV": 0.57, "least_direct_gap_eV": 0.57, "magnetic_order": "none"}, "structure": {"cell": {"a": 5.408}, "sites": [["Cu", "4a", 0, 0, 0], ["Cl", "4c", 0.25, 0.25, 0.25]], "relaxed_in": "optB88-vdW", "starting_structure": "a measured one from the Crystallography Open Database", "before_relaxation": {"space_group": "F-43m", "cell": {"a": 5.42}, "sites": [["Cu", "4a", 0, 0, 0], ["Cl", "4c", 0.25, 0.25, 0.25]]}}, "measured": ["Measured at an unlisted temperature: a = 5.420 Å (Hull and Keen, Physical Review B, 1994; COD 9013925). The relaxed volume is 0.7% smaller."], "notes_on_the_results": {"notes": ["Relaxed CuCl: space group F-43m, 2 atoms in the primitive cell, 19.77 Å³ per atom, 4.16 g/cm³", "Neighbours: Cu has 4 Cl at 2.34 Å [CuCl₄ tetrahedron]. Cl has 4 Cu at 2.34 Å. The shortest Cu–Cu distance is 3.82 Å.", "Formation energy: −0.571 eV per atom, from fcc Cu (space group Fm-3m) and Cl₂ molecules.", "Magnetism: no moments. No lower state came from starting with parallel or opposed spins.", "Band gap (optB88-vdW): 0.57 eV, direct, at Γ."]}, "run_times": {"this_calculation": ["VASP, optB88-vdW single point, 5 runs: from 5 s (2 atoms, 6×6×6 k-mesh, light settings) to 26 s (2 atoms, 12×12×12 k-mesh) on 16 vCPUs, summing to 70 s.", "The learned potential PET-OMat, finite-difference Hessian to precondition DFT's relaxation (2 atoms): 8 s on 4 vCPUs (Intel Xeon).", "VASP, optB88-vdW relaxation (2 atoms, 6×6×6 k-mesh, 3 steps): 21 s on 16 vCPUs (AMD EPYC).", "VASP, optB88-vdW single point with band energies (2 atoms, 8×8×8 k-mesh, bands at 110 k-points): 25 s on 16 vCPUs (AMD EPYC).", "Together these used 31 vCPU-minutes."]}}